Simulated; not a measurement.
{"title": "Diffusion of Pt through IrAl, by Ir vacancies", "series": ["Guests in IrAl, on the Ir site", "Pt in intermetallic compounds, on a host atom's site"], "method": "Plane-wave PAW DFT in our DFT code, in a neutral periodic cell of the ideal crystal, of fixed size, at 0 K, with no zero-point energy or spin–orbit coupling. The learned potential PET-OMat-S 1.0 proposed starting structures, and gives none of the values. r²SCAN relaxed them with quicker settings: a 2×2×2 k-mesh, a smearing of 0.2 eV, coarser grids, larger cores for a host's late metals, and plane waves that fade out around 390 eV. r²SCAN's energies are single points at those structures, on a 5×5×5 mesh (interpolated from a coarser one) with that cutoff at 570 eV and a search for lower electronic and magnetic states, and are extrapolated from a smearing of 0.1 eV to none. PBEsol, RPBE and optB86b-vdW gave single points on the coarse mesh, with spin only where r²SCAN has moments and with those structures stretched to each one's own lattice, and take r²SCAN's correction for the mesh.", "search": "The potential found 4 forms and tried 28 paths between them. r²SCAN then made 5 relaxations, screened the saddles that could matter by single points, and made 3 climbing-image elastic bands, from bent starts. No saddle's vibrations were calculated. The search allows one vacancy, within 5.4 Å of the guest, and at most one host atom on a wrong site, so it leaves out clusters of vacancies. This is diffusion through the perfect lattice, while in a real film grain boundaries are often much faster.", "definitions": "The migration barrier is the highest saddle of the lowest path found on which the guest can travel without end, over the defect's lowest form. The pair has to travel as a whole, so the vacancy must also get round the guest, or leave it and come back. A binding energy is positive where the two attract. The activation energies are the highest saddle over the lone guest on its site, with and without the cost of making the vacancy, and hold at low temperature while few guests are paired. But where a vacancy costs less than the binding energy, most guests on these sites are paired in equilibrium, so the one with equilibrium vacancies counts from the pair, and equals the migration barrier. Clusters aren't allowed for. A guest that prefers another sort of site has to pay that difference too. A removed host atom joins its own pure element (face-centred cubic Ir; face-centred cubic Al), so energies for different sites aren't for one equilibrium. A relaxation volume is by how much the defect would swell a free crystal, and directions are on the conventional cell's three axes.", "known_errors": "Against measurements, the main method's activation energies with equilibrium vacancies, taken at a pure element's chemical potential or midway between the two and not at these records' narrower limits, were 51% off on average (2.25 eV, and at worst 101% too high, for Mo in MoSi₂) for 10 cases in TiC, ZrC, NbC, NiAl, MoSi₂, TiSi₂, CoSi₂ and TiN, and 9 were too high. That misses our mark for the values. The other functionals erred alike. The cell's size and the search's limits explain a part. The rest, which wasn't tested, is probably that real samples are off stoichiometry, and diffuse by clusters of defects or along boundaries. So diffusion in a real film may be many decades faster. The barrier wasn't checked apart from the other terms. In tests, a final mesh 1.6 times as dense moved 9 barriers by 0.01 eV on average (0.4% of their size, and 0.03 eV at most), and 21 vacancies' formation energies by 0.03 eV on average (1.4% of their size, and 0.13 eV at most). Cells of twice the size moved 14 barriers by 0.09 eV on average (3.0% of their size, and 0.39 eV at most), and 12 vacancies' formation energies by 0.07 eV on average (2.3% of their size, and 0.29 eV at most). VASP in our DFT code's place moved 7 barriers by 0.01 eV on average (0.3% of their size, and 0.02 eV at most), and 4 vacancies' formation energies by 0.01 eV on average (0.3% of their size, and 0.02 eV at most). The search can miss a lower path or form. Of 53 routes that a test searched again, twice as hard and with other potentials, 4 ended with a saddle or a resting form over 0.1 eV lower, and 2 with one that much higher, by up to 23% of the barrier. Binding energies are less sure in proportion. The denser mesh moved 7 of them by 0.03 eV on average (9% of their size, and 0.06 eV at most), and the larger cells moved 10 by 0.04 eV (10%, and 0.14 eV at most).", "doubts": ["Some of these results are doubtful; see the notes after them."], "host": {"name": "IrAl", "structure": "CsCl type", "space_group": "Pm-3m (221)", "r²SCAN lattice constants, Å": [2.994, 2.994, 2.994], "r²SCAN bulk modulus, GPa": 250, "supercell": "108 sites, at least 12.7 Å from their images", "formation energy, eV per atom": {"r²SCAN": -1.04, "PBEsol": -0.93, "RPBE": -0.92, "optB86b-vdW": -0.93}, "r²SCAN mean Bader charges, e": {"Ir": -2.33, "Al": 2.33}}, "values": {"migration barrier, eV": {"r²SCAN": 4.98, "PBEsol": 4.72, "RPBE": 4.31, "optB86b-vdW": 4.43}, "vacancy's formation energy, eV": {"against pure Ir": {"r²SCAN": 0.61, "PBEsol": 0.62, "RPBE": 0.56, "optB86b-vdW": 0.57}}, "binding energy of the lowest pair, eV": {"r²SCAN": 0.19, "PBEsol": 0.16, "RPBE": 0.14, "optB86b-vdW": 0.14}, "activation energy at a fixed concentration of vacancies, eV": {"r²SCAN": 4.78, "PBEsol": 4.55, "RPBE": 4.18, "optB86b-vdW": 4.29}, "r²SCAN binding energy of a pair 5.19 Å apart, partly with the quicker settings, eV": 0.02, "the path's highest hop that moves the guest": {"in which": "the guest moves 3.04 Å", "its top over the lowest pair, eV": {"r²SCAN": 3.78, "PBEsol": 3.64, "RPBE": 3.26, "optB86b-vdW": 3.36}}, "directions": "That barrier is for travel in all three dimensions.", "agreement": "r²SCAN, PBEsol, RPBE and optB86b-vdW put the migration barrier from 4.31 to 4.98 eV, a spread of 13% of r²SCAN's value."}, "rates": {"about": "Each is log₁₀ of a rate in s⁻¹, as ν exp(−E/kT) with that functional's energy. ν is 3.7 THz, the frequency in a sine-shaped well of the limiting hop's r²SCAN height, length and mass. That leaves out the entropy and the number of equivalent hops, which can add two or more decades, and an error of 0.1 eV is 0.75 decades at 400 °C.", "one pair's passages over the highest saddle": {"100 °C": {"r²SCAN": -54.7, "PBEsol": -51.1, "RPBE": -45.7, "optB86b-vdW": -47.2}, "400 °C": {"r²SCAN": -24.7, "PBEsol": -22.7, "RPBE": -19.7, "optB86b-vdW": -20.6}, "800 °C": {"r²SCAN": -10.8, "PBEsol": -9.6, "RPBE": -7.7, "optB86b-vdW": -8.2}}}, "the lowest form, in r²SCAN": {"form": "The guest is on a site of Ir, 0.02 Å from its centre. Empty site: Ir (3.0 Å from the guest).", "guest's nearest atoms' distances, Å": {"Al": [2.59, 2.59, 2.6, 2.6, 2.6, 2.6, 2.6, 2.6], "Ir": [2.98, 2.99, 2.99, 2.99, 2.99]}, "guest's Bader charge, e": -2.54, "guest's Bader volume, Å³": 25.1, "guest's moment, μB": 0.0, "relaxation volume, Å³": -3.7, "atoms around the guest (x y z from it, Å)": "Al -1.44 1.45 1.60; Al -1.44 -1.44 1.60; Al 1.44 1.44 1.60; Al 1.44 -1.45 1.60; Al 1.51 -1.51 -1.48; Al -1.51 1.51 -1.48; Al -1.51 -1.51 -1.48; Al 1.51 1.51 -1.48; Ir 0.00 0.00 -2.98; Ir -2.99 0.00 0.02; Ir 2.99 0.00 0.02; Ir 0.00 -2.99 0.02; Ir 0.00 2.99 0.02"}, "the highest saddle, in r²SCAN": {"on a hop in which": "an atom of Ir moves 3.04 Å", "that atom's nearest atoms' distances, Å": {"Al": [2.25, 2.25, 2.4, 2.41]}, "guest's nearest atoms' distances, Å": {"Al": [2.54, 2.54, 2.58, 2.58, 2.6, 2.6, 2.63, 2.63], "Ir": [2.94, 2.96, 2.98, 2.98, 3.11]}, "guest's Bader charge, e": -2.41, "guest's Bader volume, Å³": 24.0, "guest's moment, μB": 0.0, "relaxation volume, Å³": 4.2, "atoms around the guest (x y z from it, Å)": "Al 1.46 -1.50 -1.44; Al 1.46 1.50 -1.44; Al 1.36 -1.43 1.67; Al 1.36 1.43 1.67; Al -1.57 -1.48 -1.44; Al -1.57 1.48 -1.44; Al -1.58 1.46 1.52; Al -1.58 -1.46 1.53; Ir 2.93 0.00 0.10; Ir -0.06 0.00 -2.96; Ir -0.06 -2.98 0.10; Ir -0.06 2.98 0.10; Ir -3.11 0.00 0.00"}, "path": {"about": "Energies here are r²SCAN's with the quicker settings, over form A, which is the lowest with the final ones. These hops can be repeated without end, and each round advances the guest by 1.73 Å along [1 1 -1] on average.", "forms": {"A": {"energy, eV": 0.0, "form": "The guest is on a site of Ir, 0.02 Å from its centre. Empty site: Ir (3.0 Å from the guest)."}, "B": {"energy, eV": 0.16, "form": "The guest is on a site of Ir, 0.0 Å from its centre. Empty site: Ir (4.2 Å from the guest)."}}, "hops": [{"from": "A", "to": "B", "in which": "an atom of Ir moves 3.04 Å", "top, eV": 4.96}, {"from": "B", "to": "A", "in which": "an atom of Ir moves 3.04 Å", "top, eV": 4.96}, {"from": "A", "to": "A", "in which": "the guest moves 3.04 Å", "top, eV": 3.77}]}, "notes_on_the_results": {"doubts": ["In r²SCAN this ideal crystal would gain by forming vacancies at any chemical potentials, so a real one probably differs from it, and nothing is given for an equilibrium.", "A host atom's hop limits the path, and atoms can take wrong sites well under its top. Cycles with two host atoms on wrong sites weren't tried, so the barrier is an upper bound."]}, "run_times": ["r²SCAN relaxation of the perfect supercell, in our DFT code (108 atoms): 48 s on 16 vCPUs (AMD EPYC).", "r²SCAN single points at the full cutoff, on the fine mesh with a search for lower electronic states, and on the coarse mesh, in our DFT code, 7 runs (107 to 108 atoms): 36 to 52 s each on one H100.", "single points in PBEsol, RPBE, optB86b-vdW, in our DFT code, 4 runs (107 to 108 atoms): 11 to 31 s each on one H100.", "relaxations of a reference crystal or molecule in each functional, in our DFT code, 8 runs (1 to 2 atoms): 6 to 15 s each on 8 vCPUs (AMD EPYC).", "a search for forms and paths with the learned potential PET-OMat-S 1.0, which only proposes structures (107 atoms): 359 s on 8 vCPUs (Intel Xeon).", "a stretch of the search for the lowest path, which is many r²SCAN relaxations and elastic bands, in our DFT code (107 atoms): 51 s on one H100.", "a search for single sites' forms with the learned potential PET-OMat-S 1.0, which only proposes structures, 2 runs (107 to 108 atoms): 44 to 259 s each on 4 vCPUs (AMD EPYC, Intel Xeon).", "r²SCAN relaxations of one site, in our DFT code, 2 runs (107 to 108 atoms): 35 to 40 s each on 8 vCPUs (AMD EPYC, AMD EPYC 9755)."]}